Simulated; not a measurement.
{"film": "amorphous InGaZnO₄ (cooled at 3 K/ps)", "defect": "one added H", "method": "Plane-wave PAW DFT in VASP 6.6.1, with the potentials In_d, Ga_d_GW, Zn, O and H, at 450 eV, in a periodic amorphous cell of about 72 metal atoms, made self-consistent at the one k-point (¼, ¼, ¼). Each run begins with a rough one in PBEsol, which in a charged cell gives a BRMIX warning, as it starts from neutral atoms. Every run is a single point at a structure that r²SCAN relaxed in our DFT code, in a cell that a learned potential had quenched. A defect's structure is a minimum from a search about one site. It needn't be the lowest there, nor its charge the stable one. The cell has one defect for about 100 O, and a uniform background cancels any charge. Its O are matched to the perfect film's by the least movement, which also names any vacant site, and a distance from the defect is from the nearest of that site and its H. The O K edge is the absorption of X-rays by one O's 1s electron, in the dipole approximation, as the mean of three polarisations. The cell is made self-consistent, without spin, with a whole 1s electron or half of one taken from that O and from the cell, in the meta-GGA r²SCAN or LAK. With that density held, the empty levels are found at four special k-points. A line's energy is its level, plus the cost in total energy of the whole hole in the same functional, plus one constant for each method, which puts crystalline ZnO's highest peak at 537.6 eV, the median of seven published spectra, which span 1.1 eV. Lines are Gaussians, 1 eV wide at half height, and there are no vibrations or excitations of a second electron. Everything is for 528 to 548 eV. The edge is where the cross-section first reaches 0.25 Mb, the mean energy is weighted by it, and a peak is a maximum that stands out by 3% of the highest. An initial-state shift is the depth of r²SCAN's 1s level with no hole, less the mean in the perfect cell. For that, the levels of the half of the atoms that lie furthest from the defect are aligned with the perfect cell's. The O is the hydroxyl's, or at a vacancy the one within 4 Å whose level the vacancy changes most, up or down. It's compared with the O at the same site of the perfect film. A film's spectrum would be the mean over all its O. The initial-state shifts aren't corrected for the charged defect's periodic images or background. In, Ga and Zn count as bonded to O within 2.65, 2.35 and 2.5 Å, and to H within 2.45, 2.2 and 2.25, and H to O within 1.3.", "film's_making": "The film is modelled by 8 cubic, periodic and stoichiometric cells of 168 atoms, with no surface and no hydrogen of their own. A learned potential cooled each from a melt, at 3 K/ps from 1,900 to 700 K, at no pressure. r²SCAN relaxed the cells to zero pressure, though a cube keeps a shear stress of about 1 GPa, and aged them: it put a vacancy (neutral, and +2) or a proton at each O, or a hydride beside each metal atom, relaxed, undid that and relaxed again, and kept any form that was over 0.04 eV lower with no O–O or metal–metal bond. A wider search can still find lower ones. A sputtered or ALD film isn't made so, and its structure may differ.", "known_errors": "At three sites in r²SCAN with a whole hole, a 3×3×3 mesh in place of the four k-points changed the cross-section by 1% on average, and moved the edge and peaks by at most 0.1 eV, though a faint peak can come or go. No larger cell was tried, and no second code has repeated a spectrum.", "lab_check": "Six measured peaks of crystalline β-Ga₂O₃, In₂O₃ and Mg(OH)₂ were compared with our nearest ones. On the scale that we had fixed beforehand, from the highest peaks of ZnO and MgO, r²SCAN's with a whole hole were 1.0 eV off on average, or 30% of the peaks' spacing, which misses our bar of 15%. That matched different peaks of MgO, so after seeing the spectra we set the scale here on ZnO alone. On it the miss is 0.5 eV (15%) with a whole hole in either functional, which is no fresh test. Half a hole does as well on the oxides, but gives no separate first peak in the hydroxide. The heights weren't checked, and we found no measured spectrum of a film like these or of a defect.", "series": "O K edges: added H atoms in amorphous InGaZnO₄ (cooled at 3 K/ps)", "cell": {"name": "cell 2, site 92", "atoms_with_no_defect": "In24 Ga24 Zn24 O96", "side_Å": 12.95, "film's_density_g/cm³": 5.88}, "charge": "+1", "hydrogen_is": "a hydroxyl", "atoms_within_4_Å_of_the_defect_or_described_below,_by_their_numbers_in_this_cell,_xyz_in_Å": "H 168: 0.00 0.00 0.00; O 83: -0.41 -0.44 0.79; O 72: 0.96 0.69 -1.22; Zn 48: 0.72 -1.71 1.73; In 13: -0.36 0.90 2.42; O 124: 0.39 2.50 1.02; Ga 25: 1.66 -0.76 -2.20; Zn 66: 2.20 1.80 -0.37; Zn 56: -1.50 -1.06 -2.49; O 92: -1.01 -2.62 -1.48; O 89: -2.47 1.86 0.80; Ga 32: -1.15 3.00 0.12; Zn 54: 0.36 1.96 -2.59; O 108: 2.36 -2.13 -1.04; O 140: -2.66 0.42 -2.19; O 148: 0.26 -0.98 -3.34; In 0: -2.03 -2.88 0.28; O 125: -0.28 -1.00 3.47; O 116: -0.43 -3.24 1.61; O 82: -1.09 3.01 -1.75; O 103: 2.58 -1.74 1.97; O 87: -3.46 -1.31 -0.10; O 106: 1.70 1.22 3.11", "about_this_form": ["The film doesn't go back once this defect is undone, so its changes include a lasting rearrangement."], "O": "atom 83", "is": "a hydroxyl's O", "neighbours_(and_how_many_O_each_metal_has)": "Zn at 1.94 Å (4 O), In at 2.11 Å (5 O); H at 0.990 Å", "from_the_defect_Å": 0.99, "in_the_perfect_film": "Zn at 1.91 Å (4 O), Zn at 1.97 Å (4 O), In at 2.08 Å (5 O), In at 2.56 Å (6 O)", "moved_from_there_Å": 0.32, "initial-state_shift_in_r²SCAN_eV": 0.4, "of_which_the_change_from_the_perfect_film_eV": 0.7, "absorption_in_the_perfect_film": {"cross-section_in_Mb_at_every_0.5_eV_from_528_eV": {"r²SCAN, whole hole": "0.00 0.00 0.00 0.00 0.01 0.05 0.14 0.31 0.55 0.73 0.83 0.83 0.79 0.79 0.77 0.70 0.59 0.55 0.58 0.61 0.62 0.63 0.57 0.45 0.40 0.46 0.59 0.67 0.66 0.58 0.50 0.46 0.45 0.45 0.42 0.37 0.36 0.37 0.38 0.38 0.37", "r²SCAN, half a hole": "0.00 0.00 0.00 0.01 0.02 0.07 0.17 0.35 0.56 0.75 0.83 0.82 0.86 0.94 0.93 0.82 0.71 0.68 0.68 0.71 0.76 0.75 0.62 0.48 0.45 0.54 0.69 0.79 0.79 0.71 0.64 0.60 0.58 0.54 0.47 0.44 0.43 0.44 0.43 0.43 0.42", "LAK, whole hole": "0.00 0.00 0.00 0.00 0.02 0.06 0.16 0.33 0.56 0.74 0.83 0.82 0.79 0.79 0.74 0.64 0.54 0.52 0.57 0.58 0.59 0.60 0.53 0.43 0.39 0.45 0.57 0.64 0.63 0.56 0.49 0.45 0.45 0.45 0.41 0.36 0.36 0.37 0.37 0.36 0.36"}, "peaks_in_eV_(and_Mb)": {"r²SCAN, whole hole": "533.2 (0.84), 538.4 (0.63), 541.6 (0.68)", "r²SCAN, half a hole": "534.7 (0.95), 538.2 (0.77), 541.7 (0.81)", "LAK, whole hole": "533.1 (0.84), 538.3 (0.61), 541.6 (0.64)"}, "edge_eV": {"r²SCAN, whole hole": 531.36, "r²SCAN, half a hole": 531.25, "LAK, whole hole": 531.3}, "mean_energy_eV": {"r²SCAN, whole hole": 538.69, "r²SCAN, half a hole": 538.83, "LAK, whole hole": 538.64}}, "absorption_with_the_defect": {"cross-section_in_Mb_at_every_0.5_eV_from_528_eV": {"r²SCAN, whole hole": "0.00 0.00 0.00 0.00 0.00 0.00 0.00 0.01 0.06 0.15 0.30 0.47 0.61 0.64 0.64 0.64 0.68 0.75 0.77 0.75 0.89 1.22 1.29 1.04 0.76 0.70 0.76 0.69 0.61 0.57 0.56 0.53 0.47 0.42 0.37 0.37 0.38 0.38 0.36 0.35 0.37", "r²SCAN, half a hole": "0.00 0.00 0.00 0.00 0.00 0.00 0.01 0.03 0.07 0.17 0.31 0.48 0.60 0.58 0.55 0.61 0.70 0.75 0.74 0.71 0.66 0.67 0.84 0.97 0.86 0.82 1.00 1.16 1.07 0.98 0.94 0.80 0.68 0.56 0.49 0.48 0.49 0.46 0.42 0.42 0.44", "LAK, whole hole": "0.00 0.00 0.00 0.00 0.00 0.00 0.00 0.01 0.05 0.13 0.27 0.45 0.61 0.67 0.66 0.68 0.73 0.77 0.76 0.72 0.84 1.19 1.29 1.02 0.74 0.65 0.70 0.66 0.59 0.55 0.54 0.53 0.47 0.42 0.37 0.36 0.38 0.38 0.37 0.36 0.36"}, "peaks_in_eV_(and_Mb)": {"r²SCAN, whole hole": "538.8 (1.32), 541.0 (0.76)", "r²SCAN, half a hole": "534.1 (0.60), 536.6 (0.76), 539.5 (0.97), 541.5 (1.16)", "LAK, whole hole": "536.6 (0.78), 538.8 (1.31), 541.1 (0.71)"}, "edge_eV": {"r²SCAN, whole hole": 532.85, "r²SCAN, half a hole": 532.8, "LAK, whole hole": 532.94}, "mean_energy_eV": {"r²SCAN, whole hole": 539.61, "r²SCAN, half a hole": 540.23, "LAK, whole hole": 539.6}}, "change_from_the_perfect_film_eV": {"edge": {"r²SCAN, whole hole": 1.49, "r²SCAN, half a hole": 1.56, "LAK, whole hole": 1.64}, "mean energy": {"r²SCAN, whole hole": 0.92, "r²SCAN, half a hole": 1.4, "LAK, whole hole": 0.96}}, "run_times": ["r²SCAN ground state, with core levels and field gradients, in VASP, 2 runs (168 to 169 atoms): 750 to 777 s each on 16 vCPUs (AMD EPYC, Intel Xeon).", "r²SCAN single point with a core hole, and its absorption at that density, in VASP, 2 runs (168 to 169 atoms): 2,115 to 2,198 s each on 16 vCPUs (AMD EPYC).", "r²SCAN single point with half a core hole, and its absorption at that density, in VASP, 2 runs (168 to 169 atoms): 1,612 to 3,128 s each on 16 vCPUs (Intel Xeon).", "LAK single point with a core hole, and its absorption at that density, in VASP, 2 runs (168 to 169 atoms): 1,545 to 1,799 s each on 16 vCPUs (AMD EPYC, Intel Xeon).", "LAK ground state, with core levels and field gradients, in VASP, 2 runs (168 to 169 atoms): 741 to 940 s each on 16 vCPUs (AMD EPYC)."]}